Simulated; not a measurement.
{"property": "adsorption energy beyond DFT", "adsorbate": "NH3", "adsorbate_name": "ammonia", "adsorbate_formula": "H3N", "surface": "bare monoclinic ZrO₂(-111)", "series": ["Adsorption of the hydrides of C, N, O and F on bare monoclinic ZrO₂(-111), changing the element", "Adsorption of the hydrides of group 15 on bare monoclinic ZrO₂(-111), changing the element", "Adsorption of ammonia and the methylamines on bare monoclinic ZrO₂(-111), changing the number of methyl groups", "Adsorption of ammonia and the primary amines, RNH2, on bare monoclinic ZrO₂(-111), changing the group R", "Adsorption of NHx on bare monoclinic ZrO₂(-111), changing the number of H", "Adsorption of NH3 on bare oxides, changing the oxide", "Adsorption of NH3 on monoclinic ZrO₂(-111), changing how the surface is ended"], "definition": "The energy of the slab with one adsorbate, less those of the relaxed clean slab and the free adsorbate, so that a negative one means binding. It has no zero-point, thermal or spin–orbit term.", "slab": "The slab was cut from the bulk crystal, with 3 trilayers, of which the lowest is held. Its back is bare and relaxed. Its cell has 72 O and 36 Zr, and one adsorbate on one side, which is 0.75 per nm².", "structures": "A value beyond DFT is from single points on r²SCAN+rVV10's lattice and structures, and not at its own minimum. The structure with the adsorbate is the lowest found in which it stays whole, from poses that learned potentials proposed. Its N is bonded to 1 Zr of the surface. It donates 1 hydrogen bond.", "methods": {"RPA": "Exact exchange and the RPA's correlation on PBEsol's orbitals, with PAW, cutoffs of 570 eV for the orbitals and 200 eV for the response, and the DFT code's own corrections for that cutoff and for the mesh. It takes the whole slab, without spin, in a cell 22 Å high, with the Γ point, and the free adsorbate in a box. rSE adds renormalised single excitations.", "the functionals": "Plane-wave PAW DFT, with a dipole correction and Gaussian smearing of 0.01 eV, extrapolated to none. r²SCAN+rVV10 relaxed the slabs at a cutoff of 570 eV with the Γ point. rev-vdW-DF2, RPBE-D3, HSE06-D3 and ωB97M-V are self-consistent single points on those structures, at 510 eV (570 for ωB97M-V). D3 is the dftd3 library's, with zero damping for RPBE and Becke–Johnson damping for HSE06. The free adsorbate is in a box, at Γ. The DFT code's cutoffs are the middle of a smooth edge, and its single points have its search for lower electronic states. The slab's runs have no spin, and that with the adsorbate was tested for a magnetic state."}, "known_errors": {"beyond DFT": "This sort of face and adsorbate is unchecked against measurements. Against 13 measured energies of small molecules on bare TiO₂, RPA+rSE erred by 0.23 eV (29%) on average, nearly all by binding too strongly, which missed our marks; RPA erred by 0.06 eV (8%) on average, which met our marks; r²SCAN+rVV10 erred by 0.14 eV (18%) in the same cases. rSE can overshoot in bonds to a metal with an empty d shell. In 76 adsorptions on covalent faces, mostly weak ones (with a median of 0.4 eV), correcting a cluster to CCSD(T) moved RPA+rSE by 0.03 eV (6%) on average, and the RPA alone lay 0.09 eV (17%) from the result. In tests of convergence alone, a finer mesh or a higher response cutoff moved the RPA by 0.01 eV (1%) on average.", "the functionals": "Against 25 measured energies of small molecules on bare MgO, TiO₂ and ZnO, r²SCAN+rVV10 passed our check. It missed them by 0.12 eV on average (20% of their mean), always binding too strongly, and changes between like cases by 0.08 eV (23%). The other methods' errors in the energies were 9% in rev-vdW-DF2, 17% in RPBE-D3, 24% in HSE06-D3 and 19% in ωB97M-V. In 76 adsorptions of molecules on silicon and, less often, its oxide and nitride, mostly weak ones, the mean differences from our values corrected to CCSD(T) were 8% (0.05 eV) for r²SCAN+rVV10, 10% for rev-vdW-DF2, 12% for ωB97M-V, 15% for RPBE-D3 and 17% for HSE06-D3. In 70 random cases, two searches that were at least as thorough as this one differed by over 0.05 eV in five (by up to 1.2 eV, or about 50%), and in a sixth only one of them found a minimum with the molecule whole. So a lower structure is missed in a few per cent or more. In 25 cases, 1.3 to 2 times the area moved the energy by 0.02 eV on average (1%), and 0.19 at most. In 27 cases on nine crystalline faces, a slab half as thick again moved it by 0.01 eV on average (1%) and 0.08 at most, but on rutile TiO₂(110) the thickness moved it by up to 0.3 eV (12%)."}, "adsorption_energy_eV": {"RPA+rSE": -1.33, "RPA": -1.23, "r²SCAN+rVV10": -1.32, "rev-vdW-DF2": -1.21, "RPBE-D3": -1.13, "HSE06-D3": -1.3, "ωB97M-V": -1.34}, "agreement": "All the methods agree on the sign.", "parts_of_RPA+rSE_eV": {"without_correlation": -0.74, "RPA_correlation": -0.49, "single_excitations": -0.1}, "structure": {"about": "In Å, from the slab's nearest atom, with z along the outward normal.", "cell_ang": [[11.97, 0.0, 0.0], [-4.981, 11.115, 0.0], [0.0, 0.0, 26.0]], "adsorbate": ["N -1.45 -2.55 1.19", "H -2.23 -2.32 1.80", "H -0.89 -1.70 1.07", "H -0.89 -3.26 1.65"], "nearest_atoms_of_the_slab": ["O 0.00 0.00 0.00", "Zr -2.10 -2.99 -1.07", "O -0.05 -2.42 -1.28", "O -2.74 -0.83 -0.53", "O -0.82 -4.75 -0.90", "O -3.30 -4.57 -0.44", "Zr 1.15 -0.75 -1.46", "Zr -1.48 0.98 -0.93", "Zr 1.08 -4.22 -1.47", "O -4.11 -2.53 -1.92"]}, "run_times": ["the RPA on PBEsol's orbitals, in the DFT code, 2 runs (108 to 112 atoms): 62 to 65 s each on one H100.", "the RPA on PBEsol's orbitals, for the free adsorbate, in the DFT code (4 atoms): 13 s on one H100."]}